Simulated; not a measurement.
{"formula": "GdSiBO5", "space_group": "P3_1", "property": "effective masses", "method": {"name": "r²SCAN without spin–orbit coupling or phonons, as the bare bands' conductivity masses, averaged over each edge's carriers at 300 K", "program": "The DFT code and BoltzTraP2 26.3.1"}, "notes": ["A carrier's mass is the harmonic mean over directions.", "The distance to the next band is the least at one k-point, among the states within 0.1 eV of the edge.", "A density-of-states mass is that of one band with both spins which would hold as many carriers.", "Spin–orbit coupling on its heavy atoms can change the masses markedly.", "The moments are held in their order, which a real crystal may have lost at 300 K. Another order, even of nearly the same energy, can halve or double a heavy mass.", "Values are capped at 50 mₑ. A heavier mass is only rough, and the interpolation's noise can make it far too light.", "Coordinates of k are in the reciprocal axes of the conventional cell.", "The remaining notes are on the crystal's structure and ground state.", "The gap in r²SCAN is typically 20 to 30% too narrow, by our tests.", "r²SCAN can choose the wrong magnetic order, or give one to a crystal that really has none."], "caution": "Some of these results are doubtful; see the notes after them.", "values": {"electron_mass_mₑ": "over 50", "electron_masses_by_direction_mₑ": {"in the ab plane": "over 50", "along c": "over 50"}, "electron_density_of_states_mass_mₑ": "over 50", "conduction_bottom_at": "A", "distance_to_the_next_conduction_band_of_its_spin_eV": 0.0, "distance_to_the_conduction_bottom_of_the_other_spin_eV": 1.6, "hole_mass_mₑ": 2.8, "hole_masses_by_direction_mₑ": {"in the ab plane": 46, "along c": 0.96}, "hole_density_of_states_mass_mₑ": 7.6, "effective_density_of_valence_states_at_300_K_per_cm3": 5.2e+20, "valence_top_at": "near k = (0.67, −0.33, 0.01)", "distance_to_the_next_valence_band_of_its_spin_eV": 0.39, "distance_to_the_valence_top_of_the_other_spin_eV": 0.01}, "structure": {"cell": {"a": 6.729, "c": 6.564}, "sites": [["Gd", "3a", 0.0008, 0.4196, 0], ["Si", "3a", 0.0014, 0.4234, 0.4976], ["B", "3a", 0.1177, 0.1003, 0.3653], ["O", "3a", 0.0725, 0.015, 0.5708], ["O", "3a", 0.141, 0.3348, 0.3488], ["O", "3a", 0.1493, 0.6102, 0.668], ["O", "3a", 0.3561, 0.1588, 0.3082], ["O", "3a", 0.5214, 0.3842, 0.6645]], "relaxed_in": "r²SCAN", "starting_structure": "a calculated one from the Open Quantum Materials Database"}, "ground_state": {"method": "r²SCAN", "program": "dft", "energy_above_hull_meV_per_atom": 1, "magnetic_order": "ferromagnetic", "kind_of_order_is_decided_in_this_method": false}, "notes_on_the_results": {"notes": ["Electrons, whose edge lies at A: 1400 mₑ in the ab plane and 390 along c, with a harmonic mean of 750. Their density-of-states mass, that of one band with both spins which would hold as many carriers as all their valleys do, is 51 mₑ. At the edge's own wavevector, the next band of its spin lies 0.03 eV higher. Among the states within 0.1 eV of the edge, that vertical distance falls to zero. The other spin's edge lies about 1.60 eV higher.", "HSE06 puts the conduction bottom at Γ, so the electrons' masses may differ from these.", "HSE06 puts the valence top at K, so the holes' masses may differ from these.", "The conduction bottom is probably gadolinium's empty 4f level, as it chiefly was in 161 of the 162 similar crystals with such heavy electrons whose edges we analysed. The electrons' masses then depend strongly on where that level falls, and in one repeat a second code's was nearly three times as heavy.", "The remaining notes are on the crystal's structure and ground state.", "Learned potentials relaxed some other structures of this formula and put them higher, and DFT didn't calculate them, so one may still be lower.", "The magnetic order is undecided, since the lowest states are too close to rank with confidence."], "on_the_method": {"known_error": "We have no test on magnets or on bands as narrow as its electrons', whose masses depend strongly on the functional, and whose real carriers often hop as small polarons."}}, "run_times": {"this_property": ["r²SCAN single point with band energies, 5 runs (24 atoms, 180 k-points, spin-polarised): from 32 s (bands at 36 k-points) to 3.7 min (bands at 320 k-points) on 16 vCPUs (Intel Xeon), summing to 11 min.", "BoltzTraP2, band interpolation and Boltzmann transport (24 atoms, 25 bands, 504 irreducible k-points): 9 s on 4 vCPUs (AMD EPYC).", "Together these used 3.0 vCPU-hours."]}}